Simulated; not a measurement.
{"film": "amorphous InGaZnO₄ of low density (4.75 g/cm³)", "defect": "an oxygen vacancy", "method": "Plane-wave PAW DFT in VASP 6.6.1, with the potentials In_d, Ga_d_GW, Zn, O and H, at 450 eV, in a periodic amorphous cell of about 72 metal atoms, made self-consistent at the one k-point (¼, ¼, ¼). Each run begins with a rough one in PBEsol, which in a charged cell gives a BRMIX warning, as it starts from neutral atoms. Every run is a single point at a structure that r²SCAN relaxed in our DFT code, in a cell that a learned potential had quenched. A defect's structure is a minimum from a search about one site. It needn't be the lowest there, nor its charge the stable one. The cell has one defect for about 100 O, and a uniform background cancels any charge. Its O are matched to the perfect film's by the least movement, which also names any vacant site, and a distance from the defect is from the nearest of that site and its H. r²SCAN and LAK are meta-GGAs, and HSE06 is a screened hybrid. A quadrupole coupling, as NMR sees it, is C_Q = eQV_zz/h, where V_zz is the largest principal value in size of the electric field gradient at the nucleus, with the atoms at rest and no spin. η is that tensor's asymmetry, from 0 to 1, and near 1 the sign of C_Q means little. Q is 2.85783 for ²H, −25.58 for ¹⁷O, 772 for ¹¹⁵In, 107 for ⁷¹Ga and 122 for ⁶⁷Zn, in mb (Pyykkö, Mol. Phys. 116, 1328, 2018), the last good to 8%. The cores are frozen, so their polarisation is left out. The atoms described are any H, any hydroxyl's O, the nearest metal to any H on metal and, where electrons are trapped, the nearby metal or pair of metals whose spheres gain most s electrons in r²SCAN. Beside an H, those must also match the metals that hold the electrons in our DFT code. If that leaves no O or no metal, the most changed one is added, which is that within 4 Å whose 1s level the defect moves most, up or down. In, Ga and Zn count as bonded to O within 2.65, 2.35 and 2.5 Å, and to H within 2.45, 2.2 and 2.25, and H to O within 1.3.", "film's_making": "The film is modelled by 8 cubic, periodic and stoichiometric cells of 168 atoms, with no surface and no hydrogen of their own. A learned potential cooled each from a melt, at 10 K/ps from 1,900 to 700 K, in a swollen box that it then released, which left it less dense, with wider voids. r²SCAN relaxed the cells to zero pressure, though a cube keeps a shear stress of about 1 GPa, and aged them: it put a vacancy (neutral, and +2) or a proton at each O, or a hydride beside each metal atom, relaxed, undid that and relaxed again, and kept any form that was over 0.04 eV lower with no O–O or metal–metal bond. A wider search can still find lower ones. A sputtered or ALD film isn't made so, and its structure may differ.", "known_errors": "Against PySCF's r²SCAN with all electrons in 11 small molecules, the gradients at In, Ga and Zn were on average 10 to 12% too small with the usual potentials, and 2 to 4% with semicore ones, which free the next s and p shells. With either they were about 4% too small at O, and 3% too large at H. In four cells of amorphous InGaZnO₄, semicore potentials raised In's by 10%, Ga's by 9% and Zn's by 4%. No value here is corrected for that. In five defects' cells with the usual potentials, a cutoff of 600 eV or four k-points moved an element's in r²SCAN by under 1% on average. No larger cell was tried, and no second code has repeated a film.", "lab_check": "Against seven measured couplings of Zn, Ga and O in crystalline oxides and hydroxides, r²SCAN's median miss was 20%, which misses our bar of 15%, LAK's 20% and HSE06's 18%. r²SCAN's were 20 to 26% too small at three Ga, 43% at the one Zn, and up to 17% too large at three O. With semicore potentials, which we tried afterwards, its median miss was 18%. We found none at In or H, or in a film.", "series": "Quadrupole couplings: oxygen vacancies in amorphous InGaZnO₄ of low density (4.75 g/cm³)", "cell": {"name": "cell 1, site 143", "atoms_with_no_defect": "In24 Ga24 Zn24 O96", "side_Å": 13.92, "film's_density_g/cm³": 4.75}, "charge": "0", "metals_about_the_vacant_site_in_the_perfect_film": "In3", "atoms_within_4_Å_of_the_defect_or_described_below,_by_their_numbers_in_this_cell,_xyz_in_Å": "the vacant site: 0.00 0.00 0.00; In 14: -0.12 0.98 -1.59; In 22: -0.94 1.17 1.25; O 161: -2.12 -0.53 1.25; O 98: -1.87 -1.09 -1.98; In 19: -2.26 -2.03 -0.11; O 137: 0.53 -0.53 -2.95; O 132: 1.57 2.30 -1.60; Zn 62: 2.86 1.64 -0.44; O 124: 0.41 2.95 1.81; O 82: -2.33 2.58 0.41; O 72: -0.86 -3.40 -0.93; In 7: -0.40 -2.39 -2.72; O 121: -1.48 2.54 -2.28; O 123: 3.15 1.61 1.41; O 101: 3.23 -1.79 -1.37; O 105: -1.60 1.64 3.28", "nuclei": [{"nucleus": "¹⁷O of atom 121", "is": "the most changed O within 4 Å", "neighbours_(and_how_many_O_each_metal_has)": "Ga at 1.83 Å (4 O), Zn at 1.98 Å (4 O), In at 2.18 Å (3 O)", "from_the_defect_Å": 3.72, "in_the_perfect_film": "Ga at 1.85 Å (4 O), Zn at 2.00 Å (4 O), In at 2.11 Å (5 O)", "moved_from_there_Å": 0.15, "in_the_perfect_film_in_r²SCAN": {"C_Q_MHz": 5.85, "η": 0.55}, "C_Q_MHz": {"r²SCAN": 5.52, "LAK": 5.13, "HSE06": 5.7}, "η": {"r²SCAN": 0.4, "LAK": 0.42, "HSE06": 0.4}}, {"nucleus": "¹¹⁵In of atom 14", "is": "a metal with a share of the trapped electrons", "neighbours": "O at 2.14, 2.14 and 2.18 Å; nearest metal In at 2.96 Å", "from_the_defect_Å": 1.87, "in_the_perfect_film": "O at 2.10, 2.11, 2.11, 2.12 and 2.52 Å; nearest metal Ga at 3.20 Å", "moved_from_there_Å": 0.38, "s_electrons_gained_in_r²SCAN": 0.13, "in_the_perfect_film_in_r²SCAN": {"C_Q_MHz": -127, "η": 0.92}, "C_Q_MHz": {"r²SCAN": 119, "LAK": 123, "HSE06": 129}, "η": {"r²SCAN": 0.71, "LAK": 0.79, "HSE06": 0.74}}, {"nucleus": "¹¹⁵In of atom 22", "is": "a metal with a share of the trapped electrons", "neighbours": "O at 2.07, 2.15, 2.19 and 2.30 Å; nearest metal In at 2.96 Å", "from_the_defect_Å": 1.95, "in_the_perfect_film": "O at 2.04, 2.14, 2.14, 2.14 and 2.21 Å; nearest metal Zn at 2.99 Å", "moved_from_there_Å": 0.31, "s_electrons_gained_in_r²SCAN": 0.08, "in_the_perfect_film_in_r²SCAN": {"C_Q_MHz": 277, "η": 0.42}, "C_Q_MHz": {"r²SCAN": 207, "LAK": 209, "HSE06": 228}, "η": {"r²SCAN": 0.08, "LAK": 0.11, "HSE06": 0.1}}], "other_atoms_within_4_Å": {"columns": "the atom (and its neighbours), its distance from the defect in Å, C_Q in MHz in the perfect film in r²SCAN, the same here in r²SCAN, LAK and HSE06, and η here in r²SCAN", "rows": ["O 161 (In2Zn) 2.52 4.09 5.43 4.93 5.61 0.32", "O 98 (In3, was In4) 2.93 -1.96 2.53 -2.49 2.65 0.98", "In 19 (5 O) 3.04 390 407 401 427 0.20", "O 137 (In3) 3.05 3.86 4.19 3.73 4.45 0.86", "O 132 (InZn2) 3.21 5.87 5.96 5.60 6.17 0.20", "Zn 62 (3 O) 3.33 49.9 54.2 55.0 54.9 0.35", "O 124 (In2GaZn) 3.48 -3.19 -3.58 -3.40 -3.81 0.41", "O 82 (In2Ga) 3.50 5.03 4.52 4.21 4.77 0.72", "O 72 (In2Ga) 3.63 -4.58 3.73 -3.44 3.93 0.95", "In 7 (5 O) 3.65 233 271 266 286 0.49", "O 123 (InGaZn) 3.81 5.23 4.95 4.51 5.17 0.30", "O 101 (In2Ga) 3.94 4.44 4.33 3.94 4.59 0.32", "O 105 (InZn2) 4.00 -3.29 -3.92 -3.63 -4.09 0.99"]}, "run_times": ["r²SCAN ground state, with core levels and field gradients, in VASP, 2 runs (167 to 168 atoms): 533 to 685 s each on 16 vCPUs (AMD EPYC, Intel Xeon).", "LAK ground state, with core levels and field gradients, in VASP (167 atoms): 788 s on 16 vCPUs (Intel Xeon).", "HSE06 ground state, with core levels and field gradients, in VASP (167 atoms): 2,318 s on 16 vCPUs (AMD EPYC)."]}